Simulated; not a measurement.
{"formula": "ZnS", "space_group": "P6_3mc", "property": "point defect", "of": {"defect": "Zn on S's site", "site": ["S", "2a", 0, 0, 0.2751]}, "method": {"name": "HSE06 supercell at one k-point, with the atoms held where r²SCAN left them after a search in PBEsol, and corrected for its size", "program": "VASP 6.6.1, with our DFT code for the band gap and the permittivities, and pydefect 0.10.1 for the correction", "known_error": "This sort of defect wasn't checked systematically, but donors' levels deeper than 0.1 eV were 0.3 eV from measured ones on average, and anion vacancies' 0.5 eV."}, "notes": ["Only the nearest neighbours are listed, so longer bonds may be left out.", "The remaining notes are on the crystal's structure and ground state.", "The gap in r²SCAN is typically 20 to 30% too narrow, by our tests."], "caution": "Some of these results are doubtful; see the notes after them.", "values": {"host_band_gap_eV": 3.38, "stable_charges": [2, 1, 0, -1], "transition_levels": [{"charges": "+2/+1", "above_valence_band_eV": 1.89, "below_conduction_band_eV": 1.49}, {"charges": "+1/0", "above_valence_band_eV": 2.06, "below_conduction_band_eV": 1.32}, {"charges": "0/-1", "above_valence_band_eV": 2.99, "below_conduction_band_eV": 0.4}]}, "structure": {"cell": {"a": 3.811, "c": 31.137}, "sites": [["Zn", "2a", 0, 0, 0], ["Zn", "2a", 0, 0, 0.2002], ["Zn", "2b", "1/3", "2/3", 0.1001], ["Zn", "2b", "1/3", "2/3", 0.4001], ["Zn", "2b", "1/3", "2/3", 0.8001], ["S", "2a", 0, 0, 0.0749], ["S", "2a", 0, 0, 0.2751], ["S", "2b", "1/3", "2/3", 0.1752], ["S", "2b", "1/3", "2/3", 0.475], ["S", "2b", "1/3", "2/3", 0.8751]], "relaxed_in": "r²SCAN", "starting_structure": "a measured one from the Crystallography Open Database"}, "ground_state": {"method": "r²SCAN", "program": "our DFT code", "energy_above_hull_meV_per_atom": 0, "magnetic_order": "none"}, "notes_on_the_results": {"notes": ["Charges from +2 to −4 were calculated, in a supercell of 180 atoms whose images lie 11.4 Å apart. There, at one mean-value k-point, away from Γ, VASP relaxed 22 defect structures with PBEsol, and then, with r²SCAN, the best at each charge that the defect held. A relaxation stops, often at its first step in the second functional, once it is predicted to gain under 4 meV more in the first or 8 meV in the second, and that gain is counted. One that runs out of steps may have up to 50 meV left. The size correction (after Kumagai and Oba) uses a static permittivity of 8.5 to 8.6 by axis. Of three sites it is on the one that is lowest at a charge of −4, by 0.00 and 0.03 eV in PBEsol. Its other charges were started only there, and on another site its levels may differ. Of the five sites that S has, only three were calculated.", "VASP then ran HSE06 on five of the defect's structures and on the perfect cell, with the atoms held. Those are the states that were stable in r²SCAN or might become so, and the hybrid hasn't tested any other charge. The valence-band top is the perfect cell's highest level, moved by r²SCAN's step from its k-point to the true top, and the gap of 3.4 eV is HSE06's by our DFT code.", "As the Fermi level rises through the gap, the defect's charge goes from +2 to +1, then 0, then −1. (+2/+1) lies 1.89 eV above the valence-band top and 1.49 eV below the conduction-band bottom. (+1/0) lies 2.06 eV above the valence-band top and 1.32 eV below the conduction-band bottom. (0/−1) lies 2.99 eV above the valence-band top and 0.40 eV below the conduction-band bottom.", "Counting from the valence-band top, the study from r²SCAN's energies, in the same gap, has (+2/+1) at 1.74 eV; (+1/0) at 1.96 eV; (0/−1) at 2.89 eV.", "At a charge of −1, with one unpaired electron and 69% of the atoms' spin on three Zn, it has 4 Zn at 2.32 to 2.44 Å, where S had 4 Zn at 2.33 Å, and lies 0.3 Å off the site, and one Zn atom has moved 0.9 Å off its site. At a charge of 0, it has 4 Zn at 2.39 to 2.48 Å, where S had 4 Zn at 2.33 Å, and lies 0.3 Å off the site, and 2 Zn atoms have moved 0.6 to 0.7 Å off their sites. At a charge of +1, with one unpaired electron and 70% of the atoms' spin on three Zn, it has 4 Zn at 2.44 to 2.81 Å, where S had 4 Zn at 2.33 Å. At a charge of +2, it has 4 Zn at 2.77 to 2.81 Å, where S had 4 Zn at 2.33 Å.", "The charge +1 is stable by only 0.09 eV, which is within this method's error, so it may not be stable at all. HSE06 often makes so wide a gap too narrow, by a few tenths of an eV or, in the widest, by over 2 eV, so levels may lie further from one edge or both than is given, and one just inside the true gap may be missed.", "Another form of this crystal is 1 meV per atom lower, so this one may be unstable to a distortion that this supercell can't hold."]}, "run_times": {"this_property": ["Our DFT code, r²SCAN single point (20 atoms, 36 k-points): 9 s on 4 vCPUs (AMD EPYC).", "Our DFT code, HSE06 single point (20 atoms, 36 k-points): 36 s on 16 vCPUs (AMD EPYC).", "Our DFT code, r²SCAN single point with band energies (20 atoms, 64 k-points, bands at 4 k-points): 15 s on 4 vCPUs (AMD EPYC).", "Our DFT code, r²SCAN DFPT Γ-point phonons, permittivity and Born charges with their ground state (20 atoms, 49 k-points, further k-points of its own for the field's response): 92 s on 16 vCPUs (AMD EPYC).", "pydefect, finite-size charge corrections, 27 runs: 2 to 5 s each on 4 vCPUs, summing to 88 s.", "Its runs, timed or not, include those on the perfect crystal, and the semilocal search for the defect's structures."]}}